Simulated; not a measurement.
{"formula": "LiAuSe", "space_group": "Fddd", "property": "electric field gradients and quadrupole couplings", "method": {"name": "r²SCAN", "program": "dft", "known_error": "These runs use's own PAW data, which differ from the ground state's."}, "notes": ["The gradients are for atoms at rest. Vzz is the tensor's principal value of largest size. A coupling is the size of eQVzz/h, for the isotope's tabulated quadrupole moment Q (Stone, IAEA, INDC(NDS)-0833, 2021).", "Spin–orbit coupling is left out, which can move the gradients at and beside Au. In our tests it moved some heavy elements' by next to nothing, and Bi's in Bi₂Se₃ by over half.", "The remaining notes are on the crystal's structure and ground state.", "The gap in r²SCAN is typically 20 to 30% too narrow, by our tests.", "With spin–orbit coupling a gap in r²SCAN is usually too narrow, so it needn't be nearer the real one than the gap without."], "caution": "Some of these results are doubtful; see the notes after them.", "structure": {"origin_choice": 2, "cell": {"a": 9.355, "b": 9.471, "c": 11.672}, "sites": [["Li", "16g", 0.125, 0.125, 0.4684], ["Au", "16c", 0, 0, 0], ["Se", "16e", 0.4152, 0.125, 0.125]], "relaxed_in": "r²SCAN", "starting_structure": "a calculated one, made by putting other elements into a structure from the Materials Project or the Crystallography Open Database and relaxing it with the learned potential PET-OMat"}, "values": {"sites": {"Li": {"Vzz_1e21_V_per_m2": -0.078, "asymmetry": 0.82, "isotope": "7Li", "quadrupole_coupling_size_MHz": 0.075, "highest_NQR_line_MHz": 0.042}, "Au": {"Vzz_1e21_V_per_m2": -44.1, "asymmetry": 0.2, "Vzz_axis": "towards a neighbouring Se", "isotope": "197Au", "quadrupole_coupling_size_MHz": 583, "highest_NQR_line_MHz": 293}, "Se": {"Vzz_1e21_V_per_m2": -20.2, "asymmetry": 0.61}}}, "ground_state": {"method": "r²SCAN", "program": "dft", "energy_above_hull_meV_per_atom": 14, "magnetic_order": "none"}, "notes_on_the_results": {"notes": ["By Löwdin's projections in the DFT code, Au's d orbitals hold 9.74 electrons, and dxy + dx²−y² − (dxz + dyz)/2 − dz² is +0.20, with z along the axis of Vzz. These counts move charge from anions to cations, so they compare only between sites with like neighbours, and to about 0.03 electron. A positive imbalance makes Vzz more positive, but uneven p orbitals, which aren't counted, often outweigh it.", "The gradient at Au is less sure than the known error says. Those of linear gold(I) were 11 to 38% too small, and those of square-planar gold(III) up to 1.9 mm/s off, most of all where the measured one is near zero.", "Where the asymmetry is near 1, Vzz's sign and axis say little."]}, "run_times": {"this_property": ["r²SCAN single point with electric field gradients (12 atoms, 144 k-points): 26 s on 4 vCPUs (Intel Xeon).", "r²SCAN single point (12 atoms, 144 k-points): 40 s on 4 vCPUs (Intel Xeon).", "Together these used 4.4 vCPU-minutes."]}}